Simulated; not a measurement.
{"formula": "Ti2RhIrAs2", "space_group": "Pm", "property": "relaxed structure and formation energy", "method": {"name": "r²SCAN", "program": "dft", "known_error": "On compounds other than oxides and halides in our tests, it missed measured formation enthalpies by 0.06 eV per atom and volumes by 1.6% on average. Its competing phases and elements may have used any of our builds. Put on one zero, their energies agreed within 0.13 meV per atom in nine of ten, but about one magnetic run in fifty ended in another state."}, "notes": ["A learned potential took the relaxation's first steps, and DFT finished it. No distortion of lower symmetry was looked for, except any that an order of spins or orbitals brings, so the crystal may be unstable against one.", "The values with spin–orbit coupling rest on a further run, with no atom moved. All the others leave it out.", "The hull is built from a list of measured and predicted phases of these elements, in the same method. Most of those were relaxed by a learned potential and then loosely by DFT, which in a few left the potential's cell as it was.", "In our tests the cohesive energies of 22 transition metals missed by 0.4 eV per atom on average, and a compound carries its elements' errors in proportion.", "A label such as Ti1 counts that element's sites, in the structure's order.", "Our list of phases has no other structure of this formula, so none was compared.", "The gap in r²SCAN is typically 20 to 30% too narrow, by our tests."], "values": {"formation_energy_eV_per_atom": -0.99, "energy_above_hull_meV_per_atom": 0, "cohesive_energy_eV_per_atom": 5.6, "band_gap_eV": 1.11, "gap_is_direct": true, "least_direct_gap_eV": 1.11, "density_g_per_cm3": 8.84, "volume_Å3_per_atom": 16.93, "magnetic_order": "none", "formation_energy_with_spin_orbit_eV_per_atom": -0.984, "band_gap_with_spin_orbit_eV": 1.01, "least_direct_gap_with_spin_orbit_eV": 1.01, "dimensions_of_bonding": 3, "is_polar": true, "nearest_neighbours_Å": {"Rh–As": 2.53, "Ir–As": 2.54, "Ti–Rh": 2.54}, "neighbours": {"Ti1": "4 Rh at 2.54 Å and 6 As (4 at 2.93 and 2 at 2.94 Å)", "Ti2, Ti5 and Ti8": "2 Rh at 2.54 Å, 2 Ir at 2.55 to 2.56 Å and 6 As at 2.92 to 2.96 Å", "Ti3, Ti4 and Ti6": "1 Rh at 2.54 Å, 3 Ir at 2.55 Å and 6 As at 2.93 to 2.96 Å", "Ti7": "3 Rh at 2.54 Å, 1 Ir at 2.55 Å and 6 As (2 at 2.92, 1 at 2.93 and 3 at 2.95 Å)", "Rh1, Rh2, Rh3 and Rh4": "4 Ti at 2.54 Å and 4 As at 2.53 to 2.55 Å [RhAs₄ tetrahedron]", "Ir1, Ir2, Ir3 and Ir4": "4 As at 2.54 to 2.56 Å and 4 Ti at 2.55 to 2.56 Å [IrAs₄ tetrahedron]", "As1": "1 Rh at 2.54 Å, 3 Ir at 2.55 Å and 6 Ti (1 at 2.93, 2 at 2.94 and 3 at 2.95 Å)", "As2, As5 and As8": "3 Rh at 2.53 to 2.55 Å, 1 Ir at 2.55 to 2.56 Å and 6 Ti at 2.92 to 2.95 Å", "As3, As4 and As6": "2 Rh at 2.53 to 2.54 Å, 2 Ir at 2.55 Å and 6 Ti at 2.92 to 2.96 Å", "As7": "4 Ir (3 at 2.54 and 1 at 2.55 Å) and 6 Ti (5 at 2.95 and 1 at 2.96 Å)"}, "lowest_mixture_of_other_formulas": [{"formula": "Ti3Rh2IrAs3", "space_group": "P3m1", "share_of_atoms": 0.75, "formation_energy_eV_per_atom": -0.998, "structure_is_from": "our own calculations"}, {"formula": "TiIrAs", "space_group": "F-43m", "share_of_atoms": 0.25, "formation_energy_eV_per_atom": -0.967, "structure_is_by_analogy": true}], "energy_above_that_mixture_meV_per_atom": 0}, "structure": {"cell": {"a": 7.2, "b": 4.158, "c": 13.784, "beta": 100.03}, "sites": [["Ti", "1a", 0, 0, 0], ["Ti", "1a", 0.2481, 0, 0.7498], ["Ti", "1a", 0.4985, 0, 0.5006], ["Ti", "1a", 0.7496, 0, 0.2486], ["Ti", "1b", 0.0017, 0.5, 0.5008], ["Ti", "1b", 0.2491, 0.5, 0.2484], ["Ti", "1b", 0.4999, 0.5, 0.0008], ["Ti", "1b", 0.7517, 0.5, 0.751], ["Rh", "1a", 0.187, 0, 0.5628], ["Rh", "1a", 0.6875, 0, 0.0615], ["Rh", "1a", 0.9373, 0, 0.8132], ["Rh", "1b", 0.1865, 0.5, 0.0616], ["Ir", "1a", 0.4375, 0, 0.3124], ["Ir", "1b", 0.4377, 0.5, 0.813], ["Ir", "1b", 0.688, 0.5, 0.5627], ["Ir", "1b", 0.9373, 0.5, 0.3127], ["As", "1a", 0.1251, 0, 0.3755], ["As", "1a", 0.3745, 0, 0.1239], ["As", "1a", 0.6256, 0, 0.8752], ["As", "1a", 0.8759, 0, 0.6259], ["As", "1b", 0.1239, 0.5, 0.875], ["As", "1b", 0.374, 0.5, 0.625], ["As", "1b", 0.6247, 0.5, 0.375], ["As", "1b", 0.8744, 0.5, 0.1241]], "relaxed_in": "r²SCAN", "before_relaxation": {"source": "a calculated one from the Open Quantum Materials Database", "space_group": "Pm", "cell": {"a": 7.236, "b": 4.178, "c": 13.853, "beta": 100.02}, "sites": [["Ti", "1a", 0, 0, 0], ["Ti", "1a", 0.2485, 0, 0.7496], ["Ti", "1a", 0.4986, 0, 0.5004], ["Ti", "1a", 0.7496, 0, 0.2489], ["Ti", "1b", 0.0012, 0.5, 0.5005], ["Ti", "1b", 0.2492, 0.5, 0.2489], ["Ti", "1b", 0.4998, 0.5, 0.0007], ["Ti", "1b", 0.7511, 0.5, 0.7504], ["Rh", "1a", 0.1869, 0, 0.5625], ["Rh", "1a", 0.6874, 0, 0.0617], ["Rh", "1a", 0.9372, 0, 0.8129], ["Rh", "1b", 0.1867, 0.5, 0.0618], ["Ir", "1a", 0.4375, 0, 0.3126], ["Ir", "1b", 0.4376, 0.5, 0.8128], ["Ir", "1b", 0.6877, 0.5, 0.5624], ["Ir", "1b", 0.9372, 0.5, 0.3128], ["As", "1a", 0.125, 0, 0.3754], ["As", "1a", 0.3746, 0, 0.1242], ["As", "1a", 0.6258, 0, 0.8753], ["As", "1a", 0.8759, 0, 0.6255], ["As", "1b", 0.1238, 0.5, 0.875], ["As", "1b", 0.3737, 0.5, 0.6247], ["As", "1b", 0.6246, 0.5, 0.3749], ["As", "1b", 0.8745, 0.5, 0.1243]]}}, "notes_on_the_results": {"notes": ["Through its 6 As, each Ti shares faces with 1 to 4 Rh and 0 to 3 Ir, edges with 12 Ti, and corners with 6 Ti (Ti–As–Ti 180°), 2 to 8 Rh and 4 to 10 Ir. Through its 4 As, each Rh shares faces with 4 Ti, and corners with 12 Ti, 3 to 8 Rh (Rh–As–Rh 109 to 110°) and 4 to 9 Ir. Through its 4 As, each Ir shares faces with 4 Ti, and corners with 12 Ti, 4 to 9 Rh and 3 to 8 Ir (Ir–As–Ir 109 to 110°).", "The formation energy is relative to ω-Ti (lower in r²SCAN than its usual form), fcc Rh, fcc Ir and black As (not its usual form).", "No moments survive from a start with parallel spins.", "The band gap is direct, at Γ. The conduction bands are as low at the zone-boundary point k = (0.5, 0.5, −0.5), to within 0.01 eV. Here k is in the reciprocal axes of the conventional cell."]}, "run_times": {"relaxation_and_ground_state": ["The learned potential PET-MAD, first guess at the structure, which DFT may not use (24 atoms): 11 s on 4 vCPUs (AMD EPYC).", "r²SCAN single point, 2 runs (24 atoms): 19 s (18 k-points) and 66 s (24 k-points, spin-polarised) on 4 vCPUs (AMD EPYC).", "r²SCAN single point (24 atoms, 96 k-points): 26 s on 16 vCPUs (AMD EPYC).", "r²SCAN relaxation (24 atoms, 24 k-points, 4 steps): 21 s on 16 vCPUs (AMD EPYC).", "r²SCAN single point with band energies, 2 runs (24 atoms, 30 k-points): 24 s (bands at 35 k-points) and 34 s (bands at 68 k-points) on 16 vCPUs (AMD EPYC).", "r²SCAN+SOC single point with band energies (24 atoms, 18 k-points, bands at 13 k-points): 41 s on 16 vCPUs (AMD EPYC).", "Together these used 45 vCPU-minutes."]}}